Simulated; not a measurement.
{"formula": "Y3S4", "space_group": "Cmmm", "property": "electric field gradients and quadrupole couplings", "method": {"name": "r²SCAN", "program": "dft", "known_error": "In our tests on 74 crystals, 83 quadrupole couplings of various elements lay typically 10% from the measured ones, and within 25% four times in five, though small ones can be far off."}, "notes": ["The gradients are for atoms at rest. Vzz is the tensor's principal value of largest size. A coupling is the size of eQVzz/h, for the isotope's tabulated quadrupole moment Q (Stone, IAEA, INDC(NDS)-0833, 2021). A site's number counts its element's sites in the structure's order."], "caution": "Some of these results are doubtful; see the notes after them.", "structure": {"cell": {"a": 7.84, "b": 10.912, "c": 3.934}, "sites": [["Y", "2a", 0, 0, 0], ["Y", "4f", 0.25, 0.25, 0.5], ["S", "4h", 0.241, 0, 0.5], ["S", "4i", 0, 0.2521, 0]], "relaxed_in": "r²SCAN", "starting_structure": "a calculated one from the Alexandria database"}, "values": {"sites": {"Y1": {"Vzz_1e21_V_per_m2": 2.23, "asymmetry": 0.56}, "Y2": {"Vzz_1e21_V_per_m2": -2.71, "asymmetry": 0.09}, "S1": {"Vzz_1e21_V_per_m2": 1.81, "asymmetry": 0.2, "Vzz_axis": "along b (towards a neighbouring Y)", "isotope": "33S", "quadrupole_coupling_size_MHz": 3.03, "highest_NQR_line_MHz": 1.53}, "S2": {"Vzz_1e21_V_per_m2": -2.33, "asymmetry": 0.01, "Vzz_axis": "along b (towards a neighbouring Y)", "isotope": "33S", "quadrupole_coupling_size_MHz": 3.92, "highest_NQR_line_MHz": 1.96}}}, "ground_state": {"method": "r²SCAN", "program": "dft", "energy_above_hull_meV_per_atom": 10, "magnetic_order": "none"}, "notes_on_the_results": {"notes": ["By Löwdin's projections, S1's p orbital along the axis of Vzz holds 1.57 electrons, and the two across it 1.61 each on average; S2's p orbital along the axis of Vzz holds 1.62 electrons, and the two across it 1.58 each on average. These counts move charge from anions to cations, so they compare only between sites with like neighbours, and to about 0.03 electron. In our tests an imbalance of under 0.2 electron followed the gradient poorly.", "At Y1 and Y2, a coarser mesh of k-points may change the gradient by up to a quarter, or by 0.04 × 10²¹ V/m² where it is small.", "The remaining notes are on the crystal's structure and ground state.", "Another structure of this formula, one built by analogy with a form of Y₃Se₂S₂, in space group C2/m, lies 10 meV per atom below the crystal."]}, "run_times": {"this_property": ["r²SCAN single point with electric field gradients, 2 runs (7 atoms): 6 s (1,024 k-points) and 12 s (2,448 k-points) on 16 vCPUs (AMD EPYC).", "r²SCAN single point (7 atoms, 540 k-points): 17 s on 4 vCPUs (AMD EPYC).", "Together these used 5.9 vCPU-minutes."]}}